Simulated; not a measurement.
{"formula": "Ca3LaSe4", "space_group": "Cmmm", "property": "orbital make-up of the electronic states", "method": {"name": "r²SCAN+rVV10, with Löwdin's projections of the states", "program": "our DFT code", "known_error": "In our tests on 61 crystals, our DFT code and VASP agreed within 0.05 eV on a centre and 1 point on a share nine times in ten, but another choice of orbitals often changes a share by 10 to 60% of itself, and typically moves a centre by 0.1 eV, or by 0.3 for an early metal's d and 0.7 for a metal's p."}, "notes": ["Our DFT code projects the states on free atoms' orbitals, made orthogonal by Löwdin's method, and our own script averages over energy, so counts and shares are approximate.", "A shell's centre is the mean energy of the middle 80% of its filled states, over all its element's atoms, and its marks are the means around their 10% and 90% points. Its count includes its share of the bonds, so a formally empty shell has one too.", "Energies are from the Fermi level, and states are counted down to −12 eV, or −17 for La 5d and Se 4p. A shell may have gaps between its marks, so its centre is a mean and needn't be a level. Weight in a distant band can pull a mark far out, and the centre too.", "Densities of states are of both spins, and are converged to about 5%, except beside narrow peaks and in dips. Those at the Fermi level are averaged over about 0.1 eV, so beside a steep edge they take in its tail.", "The rest of the states lies in shells that aren't named, such as most elements' outer s, or in no orbital, as between the atoms. Most metals' empty p shells aren't projected on, so their neighbours' counts and shares take in part of that weight.", "The empty d shell of Ca is projected on for the shares, and not for the counts.", "The d shells of Ca and La are wide enough to take in part of the neighbours' states, so their weight in the filled states and at the Fermi level can be too high.", "The f shell of La is empty in the free atom, so its count is mixed in from other states, and its weight in the filled states and at the Fermi level depends much on the projection.", "These states are calculated without spin–orbit coupling, which would split Se 4p."], "values": {"filled_shells": {"La 5d": {"electrons_per_atom": 2.2, "centre_eV": null, "lower_mark_eV": null, "upper_mark_eV": -0.2}, "La 4f": {"electrons_per_atom": 0.2, "centre_eV": -3.42, "lower_mark_eV": -4.8, "upper_mark_eV": -0.2}, "Se 4p": {"electrons_per_atom": 5.1, "centre_eV": -4.32, "lower_mark_eV": -5.4, "upper_mark_eV": -3.6}}, "states_at_the_fermi_level_per_eV_per_atom": 0.26, "mean_states_per_eV_per_atom_in_ranges_from_the_fermi_level": {"−1.5 to 0 eV": 0.083, "−0.3 to 0 eV": 0.22, "0 to 0.3 eV": 0.34, "0 to 1.5 eV": 1.31}, "shares_at_the_fermi_level_percent": {"La 5d": 46, "Ca 3d": 36, "Se 4p": 7, "La 4f": 6, "the rest": 5}, "states_at_the_fermi_level_per_eV_per_atom_of_its_element": {"Ca 3d": 0.25, "La 5d": 0.96, "La 4f": 0.12, "Se 4p": 0.035}}, "structure": {"cell": {"a": 8.43, "b": 11.904, "c": 4.199}, "sites": [["Ca", "2a", 0, 0, 0], ["Ca", "4f", 0.25, 0.25, 0.5], ["La", "2b", 0.5, 0, 0], ["Se", "4h", 0.2422, 0, 0.5], ["Se", "4i", 0, 0.2471, 0]], "relaxed_in": "r²SCAN+rVV10", "starting_structure": "a calculated one from the Alexandria database"}, "ground_state": {"method": "r²SCAN+rVV10", "program": "our DFT code", "energy_above_hull_meV_per_atom": 43, "magnetic_order": "none"}, "notes_on_the_results": {"notes": ["Part of La 5d lies far down, among the s bands, which pull its lower mark down to −11.2 eV, and can pull its centre too, which comes out at −4.06 eV, so neither is given as a value.", "Within 1.5 eV of the Fermi level the density of states, per eV and atom and averaged over about 0.1 eV, is highest (4.36) at +1.40 eV. Unaveraged, it is under 0.002, as in a gap or a very light band, from about −2.89 to −0.89 eV."]}, "run_times": {"this_property": ["Our DFT code, r²SCAN+rVV10 single point with density of states, 2 runs (8 atoms, 225 k-points, 1,600-point k-mesh for the density of states): 25 to 28 s each on 16 vCPUs (AMD EPYC).", "Of these, the runs added for the analysis of the shells (methods run: r²SCAN+rVV10) used 6.7 vCPU-minutes.", "Of these, the runs added for the analysis of the Fermi level (methods run: r²SCAN+rVV10) used 7.5 vCPU-minutes.", "A calculation may also rest on runs that weren't added for it."]}}